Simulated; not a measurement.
{"formula": "TlAg2PdF8", "space_group": "Cmmm", "property": "magnetic ground state among collinear orders", "method": {"name": "r²SCAN", "program": "dft", "known_error": "On insulators without a U in our tests, it told rightly whether a magnet has a net moment or is an antiferromagnet in 124 of 135, missed measured ordered moments by 0.4 μB on average, and gave an order to 9 of 22 that really have none. Its competing phases and elements may have used any of our builds. Put on one zero, their energies agreed within 0.13 meV per atom in nine of ten, but about one magnetic run in fifty ended in another state."}, "notes": ["The moments are spins alone, and a site's is that within a sphere whose radius is about 0.4 of its atom's shortest bond.", "A label such as F3 counts that element's sites, in the structure's order.", "The values with spin–orbit coupling rest on a further run, with no atom moved and the spins started along c. All the others leave it out."], "caution": "Some of these results are doubtful; see the notes after them.", "values": {"magnetic_order": "antiferromagnetic", "kind_of_order_is_decided_in_this_method": true, "net_moment_μB_per_formula_unit": 0.0, "site_moments_μB": {"Ag": [0.04, -0.04], "Pd": [0.7, -0.7], "F3": [0.07, -0.07]}, "with_spin_orbit": {"sizes_of_spin_moments_μB": {"Pd": 0.69}}, "without_it_on_the_same_k_points": {"sizes_of_spin_moments_μB": {"Pd": 0.7}}, "list_of_orders": [{"order": "the ground state's order (spins opposed in all of the Pd–Pd pairs at 5.24 Å and all at 6.85 Å)", "energy_meV_per_magnetic_atom": -3.7}, {"order": "spins opposed in half of the Pd–Pd pairs at 5.24 Å and all at 6.85 Å", "energy_meV_per_magnetic_atom": -2.4}, {"order": "spins opposed in all of the Pd–Pd pairs at 5.24 Å and none at 6.85 Å", "energy_meV_per_magnetic_atom": -1.9}, {"order": "spins opposed in none of the Pd–Pd pairs at 5.24 Å and all at 6.85 Å", "energy_meV_per_magnetic_atom": -1.7}, {"order": "parallel spins", "energy_meV_per_magnetic_atom": 0}]}, "structure": {"cell": {"a": 7.337, "b": 7.471, "c": 6.847}, "sites": [["Tl", "2a", 0, 0, 0], ["Ag", "4l", 0, 0.5, 0.2647], ["Pd", "2d", 0, 0, 0.5], ["F", "4g", 0.2876, 0, 0], ["F", "4h", 0.2663, 0, 0.5], ["F", "8n", 0, 0.1817, 0.2616]], "relaxed_in": "r²SCAN", "starting_structure": "a calculated one from the Alexandria database"}, "ground_state": {"method": "r²SCAN", "program": "dft", "energy_above_hull_meV_per_atom": 38}, "notes_on_the_results": {"notes": ["By their coarse meshes of k-points, the list's energies can be several meV off.", "The crystal's relaxation began in space group P-1 with 12 atoms in the primitive cell, and ended within 0.03 Å of the higher symmetry of space group Cmmm.", "Spins are opposed in all of the Pd–Pd pairs at 5.24 Å and in all at 6.85 Å.", "This is the lowest state found from seven collinear starts. The list's distances and energies, per Pd, are from rougher runs with fewer k-points, on the structure relaxed from parallel spins. With the two compared states relaxed and with the full k-points, this state lies 3.8 meV per Pd below parallel spins. The list leaves out further states, from −0.9 up.", "Without a U, the gap in r²SCAN of a compound with moments on an open d shell can be several times too narrow."]}}